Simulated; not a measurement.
{"fragment": "SiH2I2", "formula": "SiH2I2", "covered_by": "PF3*, 5 in the cell, or 4.3 a nm²", "face": "CoSi(100)", "about": "Part of a network of reactions for the thermal atomic layer deposition of CoSi on itself. The slab was cut from the crystal at rev-vdW-DF2's lattice (a = 4.419 Å), and is 7.5 Å thick, with its lowest 50% of atoms held and Co and Si outermost. In rev-vdW-DF2 it had the lowest surface energy, by only 1 to 3%, of 29 endings of 6 low-index faces that aren't polar, each in its smallest cell, at chemical potentials midway between those of the film's equilibria with its two neighbouring solids. In rev-vdW-DF2's tests of this slab with Cl, CO and an adatom, a finer k-mesh than the energies' moved an energy of adsorption by up to 0.008 eV (0.5%), a wider cell (where the site was the same) by 0.005 eV (0.3%), and more held layers by 0.01 eV (0.7%), where the percentages are of those energies' mean size. The clean slab has no moment in rev-vdW-DF2, but r²SCAN+rVV10 has a magnetic state that is 20 meV an atom lower, which isn't used.", "method": "Plane-wave PAW DFT in our DFT code. rev-vdW-DF2 made the structures and vibrations, from starts that learned potentials proposed, and r²SCAN+rVV10, optB88-vdW and RPBE are single points on those structures. optB88-vdW is close kin to rev-vdW-DF2, so their agreement shows little. RPBE has no dispersion, so it binds large fragments too weakly, to the slab and to each other. A star marks what is adsorbed. Energies are electronic, with no zero-point energy unless they say so. PET-MAD ran with D3 dispersion. The slab is Co48Si48, with its lowest 48 atoms held, in a cell of 1.17 nm² by 27.5 Å, with a dipole correction. Its k-mesh is 2×2 shifted for structures and 3×3 for energies, which are extrapolated from a Gaussian smearing of 0.2 eV. Each energy had a search for lower electronic states. rev-vdW-DF2's also tested for a magnet, and the other methods have spin only where it found one. In a bond or a structure the slab's atoms are marked (s) and the layer's (l), and z is from the slab's highest atom under the layer alone. Atoms count as bonded within 1.22 times the sum of their covalent radii plus 0.1 Å, and hollows of different stacking aren't told apart. Wavenumbers are with the slab held still, so by the reduced mass the stretch of a bond to one of its atoms is too low, by up to about half where that atom is much the lighter. The layer is held still too, so the stretch of a heavy atom's bond to one of its light atoms can be several times too low. The layer's copies are spectators, and whatever the equation names is added to them. Every structure has that same count, which stay whole on the slab but are arranged anew, and its energy is taken against the layer alone, as its own search arranged it, which needn't be the lowest way. What is added can squeeze the spectators into the rest of a small cell, which can cost more than on a wide face at this coverage. Only a metal atom that is added, bare or in a complex, may bond to spectators, and not if one of its ligands is their like. Any other bond to one counts as another species, and so as another step. Whether such a layer would form, or last at a process's temperature, isn't tested here.", "the_layer_alone_in_rev-vdW-DF2": {"copies_by_their_bonds": {"P to 1 Co": 5}}, "known_errors": ["Against 9 binding energies of H, O and small molecules on Ru, Rh and Ir, derived from measurements, the mean absolute error was 0.33 eV (29% of the mean size) in rev-vdW-DF2, 0.49 (43%) in r²SCAN+rVV10, 0.33 (29%) in optB88-vdW and 0.29 (25%) in RPBE. In rev-vdW-DF2, all of them were too strong. RPBE's error is mostly that of NH₃ and two alkanes, which it binds too weakly or not at all. In rev-vdW-DF2, 7 differences between them of over 0.2 eV (0.61 on average) were 25% off, and 100% had the right sign. So rev-vdW-DF2 missed our pass mark (0.2 eV and 25%, with differences under 50% off and 85% right in sign). Trends between faces are barely tested. No measured case had a halogen, a precursor or a large ligand, or was on Mo or a compound.", "That check is of clean faces. Among spectators only two values were checked, water's binding among O on Ru and CO's barrier to burning among O on Rh (with 0.44 of a layer, against the measured 0.5), and the mean absolute error was 0.18 eV (20% of the mean size) in rev-vdW-DF2, 0.33 (37%) in r²SCAN+rVV10, 0.18 (21%) in optB88-vdW and 0.27 (30%) in RPBE. These are too few for a pass.", "A lower arrangement may exist. A fragment that is no step's reactant has seldom had such a start.", "Of 161 random states and tops on covered faces, a search twice as long from another seed found one lower by over 0.1 eV for 29 (18%), by 1.12 eV at most, and only a higher one for 25. It found one for 1 of the 2 that had none.", "In 14 random cases with no spin in the narrower cells, VASP's r²SCAN+rVV10 gave the saddles' heights over their two ends within 0.008 eV of this program's on average (1.0% of their mean size), and 0.04 eV at worst."], "search": "The learned potential PET-MAD relaxed 56 starts, and then 48 changes to the lowest. The starts brought the free molecule down onto the layer or into a hole in it, or took its poses from the clean face, so a lower form may lie behind a barrier. Some were set aside, as a spectator rose out of contact with the slab (8 starts); it broke up (3 starts). Another learned potential relaxed the lowest again. DFT relaxed 5 of the proposed structures.", "reaction": "SiH2I2(g) → SiH2I2*", "its_energy_eV": {"covered": {"rev-vdW-DF2": -0.92, "r²SCAN+rVV10": -1.05, "optB88-vdW": -1.06, "RPBE": 0.28, "range": "1.34 eV, 162% of their mean size (0.14 eV without RPBE)", "signs": "differ, but only by RPBE's"}, "clean": {"rev-vdW-DF2": -2.5, "r²SCAN+rVV10": -2.73, "optB88-vdW": -2.39, "RPBE": -1.22}}, "rise_from_the_clean_face_eV": {"rev-vdW-DF2": 1.58, "r²SCAN+rVV10": 1.68, "optB88-vdW": 1.33, "RPBE": 1.5, "range": "0.35 eV, 23% of their mean size (0.35 eV without RPBE)", "signs": "agree"}, "entrance": "PET-MAD pressed the molecule through the layer onto the slab and lifted it off in several ways, and DFT relaxed only the highest point of the lowest one or two, with the height of its centre held and springs that keep its bonds from stretching far, which can raise it. A point whose layer then moved by over 0.8 Å is passed over, so the easiest way in may be lower. It lay 3.2 Å from the slab, and at -0.55 eV against the free molecule in rev-vdW-DF2. So no clear barrier over the gas was seen, but the potential may hide one further in. The layer moved by up to 0.3 Å in that relaxation, so a point further in may lie higher.", "in_rev-vdW-DF2": {"bonded": "I to 1 Co", "bonded_on_the_clean_face": "I to 1 Co; Si to 1 Co and 1 Si; H to 1 Co; I to 1 Co and 1 Si", "bonds_to_the_slab_Å": {"I1–Co(s)": [2.62]}, "own_bonds_Å": {"I1–Si2": 2.52, "Si2–H3": 1.48, "Si2–H4": 1.48, "Si2–I5": 2.44}, "bader_charge_e": 0.23, "bader_charges_e": {"I1": -0.32, "Si2": 2.23, "H3": -0.59, "H4": -0.61, "I5": -0.48}, "work_function_eV": {"the_layer_alone": 5.52, "with_it": 4.98}, "wavenumbers_cm-1": "20 22 45 51 67 91 106 291 365 468 624 736 893 2193 2259", "to_the_nearest_spectators_Å": ["Si2–F(l) 3.08", "I1–F(l) 3.18", "I5–F(l) 3.61"], "structure_Å": "I1 0.00 0.00 2.52; Si2 0.17 -1.69 4.39; H3 0.45 -3.01 3.79; H4 -1.13 -1.63 5.11; I5 1.95 -0.96 5.88; Co(s) -0.18 -0.56 -0.03; F(l) -2.32 -2.48 2.75; F(l) -1.57 2.76 2.63; F(l) 3.07 -1.94 2.59"}, "notes": ["SiH2I2* is bound differently on the clean face (I to 1 Co; Si to 1 Co and 1 Si; H to 1 Co; I to 1 Co and 1 Si), so the two faces' values are of unlike states."], "doubts": ["Some of these results are doubtful; see the notes after them."], "notes_on_the_results": {"doubts": ["In rev-vdW-DF2 1 of 4 starts of SiH2I2* on the clean face didn't stay as they were. The lowest of those became SiHI2* + H*, 0.06 eV below the given state, which may be short-lived.", "On PET-MAD 35 of 112 starts of SiH2I2* on the clean face broke up, so it may split as it lands. Its state is only the lowest that stayed whole."]}, "run_times": ["a search for a fragment's layers with the learned potential PET-MAD (132 atoms): 3,594 s on 16 vCPUs (AMD EPYC).", "anneals by molecular dynamics, and relaxations with a learned potential, and not DFT (116 atoms): 90 s on one shared H100.", "relaxations with a learned potential, and not DFT, 2 runs (116 to 121 atoms): 2 s each on one shared H100.", "rev-vdW-DF2 relaxation of a slab in our DFT code, 9 runs (116 to 121 atoms): 80 to 361 s each on 16 vCPUs (AMD EPYC, Intel Xeon).", "rev-vdW-DF2 single point on a slab in our DFT code, with a search for lower electronic states, 5 runs (116 to 121 atoms): 48 to 1,002 s each on 16 vCPUs (AMD EPYC, Intel Xeon).", "a search for a fragment's poses with the learned potential PET-MAD (101 atoms): 1,307 s on 16 vCPUs (AMD EPYC).", "a search for a fragment's poses among spectators with the learned potential PET-MAD (121 atoms): 968 s on 16 vCPUs (AMD EPYC).", "r²SCAN+rVV10 single point on a slab in our DFT code, with a search for lower electronic states, 3 runs (116 to 121 atoms): 185 to 554 s each on 16 vCPUs (AMD EPYC, Intel Xeon).", "optB88-vdW single point on a slab in our DFT code, with a search for lower electronic states, 3 runs (116 to 121 atoms): 58 to 100 s each on 16 vCPUs (AMD EPYC, Intel Xeon).", "RPBE single point on a slab in our DFT code, with a search for lower electronic states, 3 runs (116 to 121 atoms): 67 to 318 s each on 16 vCPUs (AMD EPYC, Intel Xeon).", "rev-vdW-DF2 force constants of an adsorbate by finite differences in our DFT code (121 atoms): 652 s on 16 vCPUs (AMD EPYC).", "rev-vdW-DF2 relaxation with a molecule's height held in our DFT code, with the learned potential PET-MAD choosing the steps, 2 runs (121 atoms): 177 to 340 s each on 16 vCPUs (Intel Xeon)."]}